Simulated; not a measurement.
{"formula": "PtGeTe4", "space_group": "C2/m", "property": "one free layer's structure and bands, and the energy to peel it off the crystal", "method": {"name": "r²SCAN+rVV10", "program": "dft", "known_error": "In our tests its exfoliation energies lay within the wide scatter of measurements for three crystals and 35% under the one measurement for a fourth, and of gapless layers only graphene has been compared, whose work function it put 0.3 eV too low."}, "notes": ["Energies are for each Å² that the layer has in the crystal.", "The layer's values leave out spin–orbit coupling.", "The shortest contact between the crystal's layers is Te–Te.", "The layer was relaxed with about 14 Å of vacuum between its images, keeping its symmetry, and wasn't tested for distortions or unstable vibrations. Its cell is converged to about 0.3% by its stress, with any steps made between relaxations in fixed cells.", "The space group and the ground state are the bulk crystal's, as are the sizes of the errors in the later notes, though their warnings about the method hold for the layer too."], "caution": "Some of these results are doubtful; see the notes after them.", "values": {"exfoliation_energy_meV_per_Å2": 24.6, "exfoliation_energy_meV_per_atom": 115, "exfoliation_energy_without_relaxing_the_layer_meV_per_Å2": 29.5, "exfoliation_energy_from_a_better_stacking_meV_per_Å2": 26.6, "layer_band_gap_eV": 0.0, "layer_work_function_eV": 4.89, "layer_magnetic_order": "none", "layer_thickness_between_outermost_nuclei_Å": 3.2, "layer_strain_when_freed_percent": {"least": -3.8, "greatest": -2.4}, "layer_spacing_in_the_crystal_Å": 5.57, "shortest_contact_between_layers_Å": 3.32}, "structure": {"free_layer": {"layer_group_in_its_standard_setting": "p2/m11", "cell": {"a": 3.913, "b": 6.735, "gamma": 90.0}, "columns": ["element", "x", "y", "height_Å"], "atoms": [["Pt", 0.0, 0.0, 0.0], ["Ge", 0.5, 0.5, 0.0], ["Te", 0.0, 0.678, -1.598], ["Te", 0.5, 0.1592, -1.479], ["Te", 0.5, 0.8408, 1.479], ["Te", 0.0, 0.322, 1.598]], "relaxed_in": "r²SCAN+rVV10"}, "bulk_crystal": {"cell": {"a": 13.043, "b": 4.066, "c": 6.903, "beta": 121.3}, "sites": [["Pt", "2a", 0, 0, 0], ["Ge", "2d", 0, 0.5, 0.5], ["Te", "4i", 0.1395, 0, 0.4593], ["Te", "4i", 0.37, 0, 0.0263]], "relaxed_in": "r²SCAN+rVV10", "starting_structure": "a calculated one from the Alexandria database"}}, "ground_state": {"method": "r²SCAN+rVV10", "program": "dft", "energy_above_hull_meV_per_atom": 53, "magnetic_order": "none"}, "notes_on_the_results": {"notes": ["By an estimate from runs of rigid layers, the crystal would gain 2.0 meV/Å² by sliding its layers to another stacking.", "The layer's bands touch or nearly do, so in this method any gap is under 0.05 eV.", "The remaining notes are on the crystal's structure and ground state.", "The crystal's relaxation began in space group P-1 with 6 atoms in the primitive cell, and ended within 0.03 Å of the higher symmetry of space group C2/m."]}, "run_times": {"this_property": ["r²SCAN+rVV10 single point, 13 runs (6 atoms): from 9 s (112 k-points, cell with vacuum) to 48 s (1,344 k-points) on 16 vCPUs, summing to 5.1 min.", "r²SCAN+rVV10 single point (6 atoms, 126 k-points, cell with vacuum): 20 s on 4 vCPUs (AMD EPYC).", "r²SCAN+rVV10 relaxation in a fixed cell, 5 runs (6 atoms, 112 k-points, cell with vacuum): from 10 s (5 steps) to 14 s (4 steps) on 16 vCPUs (AMD EPYC), summing to 61 s.", "r²SCAN+rVV10 single point with band energies, 2 runs (6 atoms, 126 k-points, cell with vacuum): 7 s (bands at 28 k-points) and 15 s (bands at 151 k-points) on 16 vCPUs (AMD EPYC).", "Together these used 1.8 vCPU-hours."]}}